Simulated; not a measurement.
{"formula": "RhAsSe", "space_group": "P2_13", "property": "orbital make-up of the electronic states", "method": {"name": "r²SCAN, with Löwdin's projections of the states", "program": "our DFT code", "known_error": "In our tests on 61 crystals, our DFT code and VASP agreed within 0.05 eV on a centre and 1 point on a share nine times in ten, but another choice of orbitals often changes a share by 10 to 60% of itself, and typically moves a centre by 0.1 eV, or by 0.3 for an early metal's d and 0.7 for a metal's p."}, "notes": ["Our DFT code projects the states on free atoms' orbitals, made orthogonal by Löwdin's method, and our own script averages over energy, so counts and shares are approximate.", "A shell's centre is the mean energy of the middle 80% of its filled states, over all its element's atoms, and its marks are the means around their 10% and 90% points. Its count includes its share of the bonds, so a formally empty shell has one too.", "Energies are from the valence-band top, and states are counted down to −12 eV, or −17 for As 4s, As 4p and Se 4p. A shell may have gaps between its marks, so its centre is a mean and needn't be a level. Weight in a distant band can pull a mark far out, and the centre too.", "The shares of the highest filled and the lowest empty state are means over any states that are degenerate with them. Those within 0.3 eV can differ, since a flatter band nearby can outweigh that state.", "The rest of the states lies in shells that aren't named, such as most elements' outer s, or in no orbital, as between the atoms. Most metals' empty p shells aren't projected on, so their neighbours' counts and shares take in part of that weight.", "These states are calculated without spin–orbit coupling, which would split Se 4p."], "values": {"filled_shells": {"Rh 4d": {"electrons_per_atom": 8.2, "centre_eV": -2.49, "lower_mark_eV": -5.0, "upper_mark_eV": -1.1}, "As 4s": {"electrons_per_atom": 1.7, "centre_eV": -10.68, "lower_mark_eV": -13.2, "upper_mark_eV": -6.5}, "As 4p": {"electrons_per_atom": 3.2, "centre_eV": -3.29, "lower_mark_eV": -6.9, "upper_mark_eV": -0.7}, "Se 4p": {"electrons_per_atom": 4.2, "centre_eV": -3.75, "lower_mark_eV": -6.6, "upper_mark_eV": -0.8}}, "shares_within_0.3_eV_of_the_valence_band_top_percent": {"Se 4p": 39, "As 4p": 35, "Rh 4d": 20, "As 4s": 1, "the rest": 5}, "shares_within_0.3_eV_of_the_conduction_band_bottom_percent": {"Rh 4d": 51, "Se 4p": 18, "As 4p": 14, "As 4s": 9, "the rest": 8}, "shares_of_the_highest_filled_state_percent": {"Se 4p": 44, "As 4p": 38, "Rh 4d": 14, "the rest": 4}, "shares_of_the_lowest_empty_state_percent": {"Rh 4d": 61, "As 4s": 12, "As 4p": 11, "Se 4p": 6, "the rest": 10}}, "structure": {"cell": {"a": 5.969}, "sites": [["Rh", "4a", 0.005, 0.005, 0.005], ["As", "4a", 0.6182, 0.6182, 0.6182], ["Se", "4a", 0.3828, 0.3828, 0.3828]], "relaxed_in": "r²SCAN", "starting_structure": "a calculated one from the Materials Project"}, "ground_state": {"method": "r²SCAN", "program": "our DFT code", "energy_above_hull_meV_per_atom": 10, "magnetic_order": "none"}, "notes_on_the_results": {"notes": ["The remaining notes are on the crystal's structure and ground state.", "The crystal lies 10 meV per atom above another structure of this formula, one from Alexandria in space group Pca2_1.", "At its size, the gap in r²SCAN is typically 20 to 40% too narrow, by our tests, and can be under half the real one."]}, "run_times": {"this_property": ["Our DFT code, r²SCAN single point with density of states (12 atoms, 5×5×5 k-mesh, 10×10×10 k-mesh for the density of states): 21 s on 16 vCPUs (AMD EPYC)."]}}